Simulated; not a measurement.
{"formula": "Al7BN8", "space_group": "Cm", "property": "a dopant's or impurity's charge states, levels and formation energy", "of": {"defect": "Cl on N's site", "site": ["N", "2a", 0.4203, 0, 0.671]}, "series": ["Guests on N's site in Al7BN8 (Cm)", "Cl on N's site in different crystals"], "results": {"r²SCAN": {"method": {"name": "r²SCAN supercell at one k-point, searched from several starting structures in PBEsol, corrected for its size, and set against HSE06's band edges, with the energies of the states that are stable or nearly so from a larger supercell of 240 atoms", "program": "VASP 6.6.1 for the supercells and the alignment of the band edges, and our DFT code for the host's permittivities, gap in HSE06 and competing phases, with our own scripts for the search, the relaxations and the size correction", "known_error": "As it's run here, against 16 measured levels of s and p elements on a site (12 in Si or Ge), this method was 0.09 eV off on average, or 7% of the gap (34% at worst), where guessing mid-gap is 31% off. That passed our mark. It gave no value for 2 more. The tests of the method as it's run here weren't blind: the calculation, and our rules for which values count, were refined after results on those cases had been seen, though nothing was fitted to them. Formation energies were checked only for 8 interstitial 3d metals in Si, and were 0.43 eV (16%) from measured ones on average, and mostly too low.", "formation_energies": "They are VASP's, all lowered by 0.19 eV, which is our DFT code's difference from it on single points at a charge of +2, each with its own elements. That is because VASP's PAW files here are lighter."}, "values": {"host_band_gap_in_HSE06_eV": 5.08, "stable_charges": null, "transition_levels": [{"charges": "+2/+1", "above_valence_band_eV": null, "below_conduction_band_eV": null}], "formation_energy_with_fermi_level_at_valence_band_top_eV": {"+2": -2.96, "+1": null}, "formation_energy_with_fermi_level_in_mid_gap_eV": 2.12, "growth_for_these_energies": {"favours_the_defect": "most", "chemical_potentials_from_elements_at_0_K_eV": {"Cl": -2.2, "N": -2.75}, "in_equilibrium_with": ["the phases into which the crystal would decompose, in its place", "elemental B", "solid BN from the Materials Project", "solid AlN from the Materials Project", "solid AlCl₃ from the Materials Project"]}}, "bader_charges": {"method": "Bader's partition of r²SCAN's density in our DFT code, on VASP's structures and spins, in units of e. They are usually much smaller than formal charges.", "doubt": "For this defect, or for many in silicon, our DFT code warned of the partition, or left some electrons in basins without a nucleus. So all these charges may be far off.", "by_the_cell's_charge": {"+2": {"guest": -0.96, "atom_that_it_replaces": -2.43, "nearest_neighbours": [{"element": "Al", "count": 3, "mean_charge": 2.49}, {"element": "B", "count": 1, "mean_charge": 2.23, "in_the_perfect_crystal": 2.16}]}, "0": {"guest": -1.03, "atom_that_it_replaces": -2.43, "nearest_neighbours": [{"element": "Al", "count": 3, "mean_charge": 2.47}, {"element": "B", "count": 1, "mean_charge": 2.21, "in_the_perfect_crystal": 2.16}]}, "−2": {"guest": -1.02, "atom_that_it_replaces": -2.43, "nearest_neighbours": [{"element": "Al", "count": 3, "mean_charge": 2.28}, {"element": "B", "count": 1, "mean_charge": 1.02, "in_the_perfect_crystal": 2.16}]}}}, "second_code": {"method": "Our DFT code repeated the stable states in r²SCAN as single points on VASP's structures and spins, with its own PAW files and its own energies of the elements. It then searched each for a lower electronic state, with the spin free and the atoms held. The structures, the band edges, any change in a larger supercell and any hydrogen-like estimate are taken from the first calculation, so those aren't checked.", "formation_energy_from_the_elements_in_mid_gap": {"VASP_eV": 2.85, "dft_eV": 2.67, "difference_as_percent": -6.6}, "search_by_charge": {"+2": "It found no state more than 0.05 eV lower.", "0": "It found no state more than 0.05 eV lower.", "−2": "It found no state more than 0.05 eV lower."}}}, "HSE06": {"method": {"name": "HSE06 supercell at one k-point, with the atoms relaxed from where r²SCAN left them after a search in PBEsol, and corrected for its size, with r²SCAN's changes of energy in a larger supercell of 240 atoms", "program": "Our DFT code, after the semilocal runs in VASP 6.6.1, with our own scripts for the search, the relaxations and the size correction", "known_error": "As it's run here, against 18 measured levels of s and p elements on a site (13 in Si or Ge), this method was 0.08 eV off on average, or 9% of the gap (36% at worst), and mostly too high, where guessing mid-gap is 32% off. That passed our mark. The tests of the method as it's run here weren't blind: the calculation, and our rules for which values count, were refined after results on those cases had been seen, though nothing was fitted to them."}, "values": {"host_band_gap_eV": 5.04, "stable_charges": null, "transition_levels": [{"charges": "+2/0", "above_valence_band_eV": null, "below_conduction_band_eV": null}, {"charges": "0/-2", "above_valence_band_eV": null, "below_conduction_band_eV": null}]}}, "DD-RSH-CAM": {"method": {"name": "DD-RSH-CAM supercell at one k-point, with the atoms relaxed from where r²SCAN left them after a search in PBEsol, and corrected for its size, with r²SCAN's changes of energy in a larger supercell of 240 atoms", "program": "Our DFT code, after the semilocal runs in VASP 6.6.1, with our own scripts for the search, the relaxations and the size correction", "known_error": "As it's run here, against 16 measured levels of s and p elements on a site (13 in Si or Ge), this method was 0.10 eV off on average, or 10% of the gap (42% at worst), and mostly too high, where guessing mid-gap is 31% off. That passed our mark. It gave no value for 2 more. The tests of the method as it's run here weren't blind: the calculation, and our rules for which values count, were refined after results on those cases had been seen, though nothing was fitted to them."}, "values": {"host_band_gap_eV": 5.89, "stable_charges": null, "transition_levels": [{"charges": "+2/0", "above_valence_band_eV": null, "below_conduction_band_eV": null}, {"charges": "0/-2", "above_valence_band_eV": null, "below_conduction_band_eV": null}]}}}, "formation_energy_from_the_elements_in_mid_gap": {"about": "The guest comes from its element at 0 K, and any atom that it replaces returns to its own, so no compound limits their chemical potentials. The Fermi level is in the middle of HSE06's gap, and each method has its own lowest charge there. The elements have r²SCAN's structures and magnetic orders in each method, but for weak moments and moves worth under 0.05 eV, and any change that r²SCAN found in a larger supercell is added in each. Unless it's noted otherwise, the r²SCAN and rev-vdW-DF2 values are VASP's, shifted by our DFT code's difference from it on single points in r²SCAN. The HSE06 value comes from the same code and supercells as its levels, with no dispersion forces. The rev-vdW-DF2 value comes from single points in VASP on r²SCAN's structures and spins, at each charge within 0.5 eV of the lowest in r²SCAN. HSE06's and rev-vdW-DF2's formation energies haven't been checked against measurements.", "r²SCAN": {"program": "VASP, shifted towards our DFT code", "charge": 2, "energy_eV": 2.67}, "HSE06": {"program": "our DFT code", "charge": 2, "energy_eV": 2.66, "by_charge_with_fermi_level_at_valence_band_top_eV": {"+2": -2.38}}, "rev-vdW-DF2": {"program": "VASP, shifted towards our DFT code", "charge": 2, "energy_eV": 2.78}, "agreement": {"on_the_sign": "they agree", "spread_eV": 0.12, "spread_as_percent_of_the_mean_size": 4}}, "explaining_quantities": {"about": "These are for the first supercell, and the charges that came out stable, except those whose energy is only an estimate. Each functional relaxes from the last one's structure, and stops once it's predicted to gain under 8 meV more (16 in r²SCAN, after its first step), so distances may be a few hundredths of an Å off its own minimum, or still the last one's. One k-point can split bonds that should be equal, by as much as 6% for a soft centre in a narrow gap, and so a splitting of that size doesn't show a real distortion. A guest's move off its site may be false too. Orbitals are Kohn–Sham ones at the supercell's one k-point, which misses the band edges, and count from that functional's own valence-band top with no correction for the cell's charge, so they aren't transition levels. The nearest atoms needn't all be bonded.", "host_band_edges_on_r²SCAN's_structure_with_the_mean_potentials_aligned": {"r²SCAN": {"valence_band_top_eV": 0.0, "conduction_band_bottom_eV": 4.35}, "HSE06": {"conduction_band_bottom_eV": 4.43}}, "host_static_permittivity_in_r²SCAN_principal_values": [8.9, 9.5, 9.6], "r²SCAN": {"moments_and_shares": "within VASP's atomic spheres", "nearest_atoms_of_the_replaced_atom_Å": {"B": [1.63], "Al": [1.89, 1.91, 1.91]}, "by_charge": {"+2": {"is_settled": false, "nearest_atoms_Å": {"Al": [2.21, 2.23, 2.23], "B": [2.39]}, "guest_off_its_site_Å": 0.18, "largest_move_of_a_host_atom_Å": 0.58, "the_cell's_moment_μB": 0, "highest_filled_orbital": {"eV": -0.24, "percent_on_the_guest": 0}, "lowest_empty_orbital": {"eV": 4.73, "percent_on_the_guest": 0}}, "0": {"is_settled": false, "nearest_atoms_Å": {"Al": [2.21, 2.24, 2.24], "B": [2.28]}, "guest_off_its_site_Å": 0.05, "largest_move_of_a_host_atom_Å": 0.61, "the_cell's_moment_μB": 0, "highest_filled_orbital": {"eV": 2.75, "percent_on_the_guest": 4}, "lowest_empty_orbital": {"eV": 4.7, "percent_on_the_guest": 3}}, "-2": {"is_settled": false, "nearest_atoms_Å": {"B": [1.79], "Al": [2.42, 2.48, 2.52]}, "guest_off_its_site_Å": 1.67, "largest_move_of_a_host_atom_Å": 1.57, "the_cell's_moment_μB": 0, "highest_filled_orbital": {"percent_on_the_guest": 2}, "lowest_empty_orbital": {"eV": 4.74, "percent_on_the_guest": 1}}}}, "HSE06": {"moments_and_shares": "Hirshfeld's and Voronoi's, in our DFT code", "nearest_atoms_of_the_replaced_atom_Å": {"B": [1.63], "Al": [1.89, 1.91, 1.91]}, "by_charge": {"+2": {"is_settled": false, "nearest_atoms_Å": {"Al": [2.23, 2.24, 2.24], "B": [2.39]}, "guest_off_its_site_Å": 0.18, "largest_move_of_a_host_atom_Å": 0.58, "the_cell's_moment_μB": 0, "highest_filled_orbital": {"eV": -0.25, "percent_on_the_guest": 0}, "lowest_empty_orbital": {"eV": 5.44, "percent_on_the_guest": 1}}, "0": {"is_settled": false, "nearest_atoms_Å": {"Al": [2.22, 2.25, 2.25], "B": [2.29]}, "guest_off_its_site_Å": 0.05, "largest_move_of_a_host_atom_Å": 0.61, "the_cell's_moment_μB": 0, "highest_filled_orbital": {"eV": 2.98, "percent_on_the_guest": 3}, "lowest_empty_orbital": {"eV": 5.46, "percent_on_the_guest": 6}}, "-2": {"is_settled": false, "nearest_atoms_Å": {"B": [1.78], "Al": [2.42, 2.54]}, "guest_off_its_site_Å": 1.65, "largest_move_of_a_host_atom_Å": 1.58, "the_cell's_moment_μB": 0, "highest_filled_orbital": {"eV": 2.91, "percent_on_the_guest": 3}, "lowest_empty_orbital": {"eV": 5.5, "percent_on_the_guest": 2}}}}, "DD-RSH-CAM": {"moments_and_shares": "Hirshfeld's and Voronoi's, in our DFT code", "nearest_atoms_of_the_replaced_atom_Å": {"B": [1.63], "Al": [1.89, 1.91, 1.91]}, "by_charge": {"+2": {"is_settled": false, "nearest_atoms_Å": {"Al": [2.23, 2.24, 2.24], "B": [2.4]}, "guest_off_its_site_Å": 0.19, "largest_move_of_a_host_atom_Å": 0.59, "the_cell's_moment_μB": 0, "highest_filled_orbital": {"eV": -0.27, "percent_on_the_guest": 0}, "lowest_empty_orbital": {"eV": 6.34, "percent_on_the_guest": 1}}, "0": {"is_settled": false, "nearest_atoms_Å": {"Al": [2.22, 2.25, 2.25], "B": [2.3]}, "guest_off_its_site_Å": 0.06, "largest_move_of_a_host_atom_Å": 0.61, "the_cell's_moment_μB": 0, "highest_filled_orbital": {"eV": 3.24, "percent_on_the_guest": 3}, "lowest_empty_orbital": {"eV": 6.42, "percent_on_the_guest": 5}}, "-2": {"is_settled": false, "nearest_atoms_Å": {"B": [1.78], "Al": [2.43, 2.54]}, "guest_off_its_site_Å": 1.66, "largest_move_of_a_host_atom_Å": 1.57, "the_cell's_moment_μB": 0, "highest_filled_orbital": {"eV": 3.14, "percent_on_the_guest": 4}, "lowest_empty_orbital": {"eV": 6.38, "percent_on_the_guest": 2}}}}}, "structure": {"host": {"relaxed_in": "r²SCAN", "relaxed_by": "our DFT code", "cell": {"a": 9.766, "b": 6.092, "c": 7.183, "beta": 132.7}, "sites": [["Al", "2a", 0, 0, 0], ["Al", "2a", 0.0951, 0, 0.6771], ["Al", "2a", 0.5158, 0, 0.004], ["Al", "4b", 0.2637, 0.2519, 0.5113], ["Al", "4b", 0.3422, 0.2447, 0.1726], ["B", "2a", 0.5887, 0, 0.6741], ["N", "2a", 0.3234, 0, 0.0039], ["N", "2a", 0.4203, 0, 0.671], ["N", "2a", 0.7938, 0, 0.9766], ["N", "2a", 0.9055, 0, 0.6749], ["N", "4b", 0.0727, 0.2707, 0.5221], ["N", "4b", 0.1504, 0.2458, 0.1743]], "starting_structure": "an ordered model of a disordered alloy, made by putting other elements into a structure from the Materials Project or the Crystallography Open Database and relaxing it with the learned potential PET-OMat"}, "defect_in_r²SCAN": {"supercell_vectors_Å": [[9.766, 0.0, 0.005], [4.883, -9.137, 0.003], [-0.018, 0.0, -10.558]], "the_16_nearest_atoms_from_the_guest_by_charge_Å": {"+2, not settled": [["Al", -0.69, 0.0, 2.1], ["Al", -0.78, 1.83, -0.99], ["Al", -0.78, -1.84, -0.99], ["B", 2.39, 0.0, 0.04], ["N", 2.43, 0.0, 1.6], ["N", 2.48, 1.36, -0.74], ["N", 2.48, -1.36, -0.74], ["Al", -3.02, 0.0, 0.05], ["N", -0.03, 1.52, -2.61], ["N", -0.03, -1.52, -2.61], ["N", 0.02, 3.06, 0.04], ["N", 0.02, -3.07, 0.04], ["N", -2.47, 0.0, 1.82], ["N", -0.01, 1.55, 2.7], ["N", -0.01, -1.56, 2.7], ["N", -2.58, 1.67, -0.79]], "0, not settled": [["Al", -0.84, 0.01, 2.04], ["Al", -1.0, 1.7, -1.06], ["Al", -1.01, -1.7, -1.06], ["B", 2.28, 0.0, -0.02], ["N", 2.33, 0.0, 1.55], ["N", 2.38, -1.35, -0.79], ["N", 2.38, 1.36, -0.79], ["N", -0.16, -2.99, -0.04], ["N", -0.16, 3.0, -0.04], ["N", -0.15, -1.54, 2.65], ["Al", -3.07, 0.0, -0.21], ["N", -0.13, -1.53, -2.67], ["N", -0.15, 1.55, 2.65], ["N", -0.13, 1.54, -2.67], ["N", -2.61, 0.0, 1.67], ["Al", 1.7, -2.98, 0.0]], "-2, not settled": [["B", 0.19, -1.52, 0.93], ["Al", -2.26, 0.76, -0.4], ["Al", 0.29, 0.9, -2.3], ["Al", 0.28, 2.47, 0.4], ["N", 1.31, 1.9, -1.06], ["N", 0.91, -2.42, -0.25], ["N", 0.88, -0.97, 2.27], ["N", -1.57, 2.3, 0.44], ["N", -1.61, 0.79, -2.2], ["Al", 2.84, 0.93, -0.5], ["Al", -2.09, -0.92, 2.06], ["Al", 0.3, -2.26, -2.08], ["Al", 0.31, 0.69, 3.05], ["Al", -2.2, -2.23, -0.24], ["N", 0.92, 2.22, 2.14], ["N", 0.91, -0.74, -3.0]]}}}, "notes": {"on all the methods": ["Charges from +2 to −4 were calculated, in a supercell of 96 atoms whose images lie 9.8 Å apart. There, at one mean-value k-point, away from Γ, VASP relaxed 170 defect structures with PBEsol, and then, with r²SCAN, the best at each charge that the defect held. A relaxation stops, often at its first step in the second functional, once it is predicted to gain under 4 meV more in the first or 8 meV in the second (16 after its first step), and that gain is counted. One that runs out of steps may have up to 50 meV left. The size correction (after Kumagai and Oba) uses a static permittivity of 8.9 to 9.6 by axis. Of the structures in PBEsol, 64 began from random distortions on the reported site, at charges of +2, +1, 0, −1, −2 and −3. Where PBEsol left other forms near the best there, the lowest few were relaxed in r²SCAN too. Last, six in PBEsol began from the best structure of a nearby charge. That stage, with its finds carried to nearby charges, lowered the first supercell's own state by 0.81 eV at −2, 0.96 eV at −3 and 0.98 eV at −4. Each of three sites of N had its own search through the charges. The numbers here are for the site N2, on which the defect costs least in PBEsol at a charge of +2. Of the six sites that N has, only three were calculated.", "The levels on the other sites are only for information, and are from r²SCAN's energies in the first supercell, counted from HSE06's valence-band top. On N6 it costs 1.17 eV more in mid-gap, and has (+2/0) unsettled at 4.09 eV; (0/−2) at 4.95 eV. On N4 it costs 1.96 eV more in mid-gap, and has (+2/0) unsettled at 3.68 eV; (0/−1) at 4.44 eV; (−1/−2) at 4.76 eV; (−2/−3) at 5.03 eV. So a lower state on another site may have been missed.", "Only the nearest neighbours are listed, so longer bonds may be left out.", "An element's sites are numbered in the order in which the structure lists them.", "Every value leaves out spin–orbit coupling, which in r²SCAN hardly changes the host's gap.", "The host was relaxed with its symmetry kept. On a coarser k-mesh that both codes took, VASP's gap with the supercell's PAW files differs from our DFT code's in HSE06 by −0.005 eV (−0.1%), and in DD-RSH-CAM by −0.019 eV (−0.3%).", "DD-RSH-CAM's share of exact exchange comes from the electronic permittivity in r²SCAN, and wasn't made self-consistent. Fitted to the screening in the random-phase approximation on r²SCAN's bands, its inverse range is 1.45 Å⁻¹.", "The search can still miss a lower structure. In 91 settled defects of a random sample, twelve further random starting structures at each charge that they held lowered the least energy at some Fermi level by over 0.1 eV in 11, in r²SCAN's first supercell. The median of those falls was 0.4 eV (17% of the gap), and the largest 1.9 eV. Counting unstable charges too, 27 of 424 states fell by over 0.1 eV. This record's values include no such further random structures.", "To scale any error here, 0.1 eV is 2% of this crystal's gap in HSE06. The tests and other runs of ours that the methods' notes cite mostly used earlier builds of the programs."], "on r²SCAN": ["Aligned by the mean electrostatic potential, HSE06's valence-band top lies 0.65 eV below r²SCAN's, and its conduction-band bottom 0.08 eV above r²SCAN's, whose gap is 4.35 eV with the supercell's settings. Unless it is said below, a deep level stays put while those edges move, so its depth changes by that edge's shift.", "With r²SCAN, VASP also relaxed the states that are stable or nearly so in a larger supercell, of 240 atoms whose images lie 14.4 Å apart, and corrected them likewise. That changed their energies by −0.10 eV at +2, +0.15 eV at 0, +0.21 eV at −1, −0.23 eV at −2 and +0.08 eV at −3. The results include those changes, while the structures and the relaxation that follows a capture are the first cell's. Any other charge takes the change of the nearest one that was repeated. Counting from the valence-band top, the first cell alone gave (+2/0) unsettled at 4.14 eV; (0/−2) at 4.52 eV. Not all of that is settled. A still larger cell might move (0/−2) and the formation energy by up to as much again, either way.", "The level (+2/+1) isn't settled: at a charge of +1, the search for a trapped electron found, as its lowest, one that has at most a quarter of its orbital on any one atom, and whose depth this method can't give. Such a carrier can still be a small polaron that one atom shares with its neighbours. By r²SCAN or r²SCAN+rVV10, with the self-interaction taken out, most that we examined had over two thirds of their orbital on seven atoms. Whatever that state's energy, the charges +2 and 0 cross 4.26 eV above the valence-band top and 0.82 eV below the conduction-band bottom.", "At a charge of +2, it has 3 Al at 2.22 Å and 1 B at 2.39 Å, where N had 1 B at 1.63 Å and 3 Al at 1.90 Å. At a charge of 0, it has 3 Al at 2.21 to 2.24 Å and 1 B at 2.28 Å, where N had 1 B at 1.63 Å and 3 Al at 1.90 Å. At a charge of −2, it has 1 B at 1.79 Å and 3 Al at 2.42 to 2.52 Å, where N had 1 B at 1.63 Å and 3 Al at 1.90 Å (of which 2 Al are now 3.07 to 3.14 Å away), and lies 1.7 Å off the site, and one N atom has moved 1.6 Å away from the defect's site.", "These energies put the crystal 135 meV per atom above its competing phases of other formulas, so it is taken as level with them, which narrows the chemical potentials' range or fixes them.", "The following capture's numbers are only for information, and aren't settled, since the energy of one of its two charges isn't. At a charge of −2 the defect can capture a hole from the valence-band top, which frees 3.90 eV. Of that relaxation, 0.27 eV is the correction for the cell's size, mostly for the ions' polarisation beyond it. The motion and its forces are only those within the cell. An atom moves by 1.5 Å or more, even to the nearest copy of the final structure. By the forces that set off that motion, the phonons' mean energy is 79 meV, and so the Huang–Rhys factor is 11. That makes the band 0.62 eV wide at half its height in the cold, and 0.65 eV at 300 K. The two states' parabolas cross 2.6 eV up, which is the classical barrier to capture without light. Any error in HSE06's gap passes into these energies. This capture is at the level (−1/−2), 3.90 eV above the valence-band top and 1.19 eV below the conduction-band bottom. That isn't among the levels above, since the state at a charge of −1 misses being stable by 0.43 eV where it comes nearest. In that state, with one unpaired electron and 81% of the atoms' spin on three N, two Al and three B, it has 3 Al at 2.22 Å and 1 B at 2.35 Å, where N had 1 B at 1.63 Å and 3 Al at 1.90 Å.", "These further numbers aren't settled. A state at a charge of +1 isn't counted, since a carrier might trap itself more deeply. If it is counted, then by r²SCAN's own states, at +2, +1, 0, −1, −2, −3 and −4, the metastable (+2/+1) lies 0.75 eV below the conduction-band bottom. At a charge of +1 the search for a trapped electron found one that is bound by 1.26 eV, but only 16% of it lies on its leading atom. The distortion that traps the electron costs 1.55 eV, so that its light would peak at 2.28 eV.", "Whether a charge more negative than +1 is stable isn't known, since that turns on an energy that this method can't give.", "These numbers aren't settled, and are only for information. The charges that came out stable are +2, 0 and −2. With the Fermi level at the valence-band top, the formation energy came out at 1.87 eV or less at a charge of +1, 5.57 eV at 0, 10.34 eV at −1, 14.23 eV at −2, 19.85 eV at −3 and 25.32 eV at −4. A bound isn't a run's energy, but that of the next charge with a weakly bound carrier added. Counted from the valence-band top, the runs put the level (+2/0) at 4.26 eV and the level (0/−2) at 4.33 eV.", "Cl₂ and N₂ are taken as no richer than at 1000 K and 1 bar, and all else is at 0 K. With the Fermi level less than 1.48 eV above the valence-band top its energy is below zero, so it would form until it had pushed the Fermi level back. No growth is in equilibrium with so unstable a crystal. ", "HSE06 often makes so wide a gap too narrow, by a few tenths of an eV or, in the widest, by over 2 eV, so levels may lie further from one edge or both than is given, and one just inside the true gap may be missed. The edges' error also passes into the formation energies of charged states, and of those with a shallow or localised carrier.", "The chemical potentials rest on energies at 0 K in r²SCAN, by our DFT code, of the elements, the host and any competing phases, each relaxed within its symmetry and searched for lower magnetic states in small cells. Those phases were picked from lists of known and predicted crystals by earlier calculations and learned potentials' estimates, so one may have been missed. Unmeasured cells that seem to be only the host with a little of the guest weren't counted."], "on HSE06": ["Our DFT code then relaxed the perfect cell and seven of the defect's structures in HSE06, on the same lattice. The perfect cell's atoms moved by up to 0.01 Å, which gained 0.01 eV, and the defect's structures were given the same moves beforehand. The valence-band top and the gap of 5.04 eV are HSE06's by our DFT code for the crystal's own cell, whose atoms were relaxed likewise, but on a k-mesh and with its symmetry kept. That narrowed the gap by 0.04 eV.", "At each structure's end our DFT code searched for a lower electronic state, with the net spin free. The atoms were held in that search, so it can miss a state that is lower only once they have moved. For the states that count it found none more than 0.03 eV lower.", "With r²SCAN, VASP also relaxed the states that are stable or nearly so in a larger supercell, of 240 atoms whose images lie 14.4 Å apart, and corrected them likewise. That changed their energies by −0.10 eV at +2, +0.15 eV at 0, +0.21 eV at −1, −0.23 eV at −2 and +0.08 eV at −3. HSE06 wasn't run in that cell, and its energies at those charges are given the same changes. A still larger cell might move a level by up to as much again, either way. Any other charge takes the change of the nearest one that was repeated.", "As the Fermi level rises through the gap, the defect's charge seems to go from +2 to 0, then −2. (+2/0) isn't settled: at a charge of +1, the search for a trapped electron found, as its lowest, one that has at most a quarter of its orbital on any one atom, and whose depth this method can't give. Such a carrier can still be a small polaron that one atom shares with its neighbours. By r²SCAN or r²SCAN+rVV10, with the self-interaction taken out, most that we examined had over two thirds of their orbital on seven atoms. Whatever that state's energy, the charges +2 and 0 cross 4.14 eV above the valence-band top and 0.91 eV below the conduction-band bottom. The charge of 0 may not be stable at all, since the state at a charge of +1 may lie lower. (0/−2) isn't settled, and came out 4.20 eV above the valence-band top and 0.85 eV below the conduction-band bottom. It takes more than one electron at once (negative U), and there the charge −1 lies 0.47 eV higher.", "Counting from the valence-band top, the study from r²SCAN's energies, in HSE06's gap of 5.08 eV on r²SCAN's structure, has (+2/0) unsettled at 4.26 eV; (0/−2) at 4.33 eV. Not all of that study's levels are settled.", "At a charge of +2, it has 3 Al at 2.24 Å and 1 B at 2.39 Å, where N had 1 B at 1.63 Å and 3 Al at 1.90 Å. At a charge of 0, it has 3 Al at 2.22 to 2.25 Å and 1 B at 2.29 Å, where N had 1 B at 1.63 Å and 3 Al at 1.90 Å. At a charge of −2, it has 1 B at 1.78 Å and 3 Al at 2.42 to 2.54 Å, where N had 1 B at 1.63 Å and 3 Al at 1.90 Å (of which 2 Al are now 3.06 to 3.13 Å away), and lies 1.7 Å off the site, and one N atom has moved 1.6 Å away from the defect's site.", "At a charge of −4 it can rearrange, but the best such structure that was found misses being stable by 0.73 eV where it comes nearest: it has 1 B at 1.81 Å and 3 Al at 2.47 to 2.56 Å, where N had 1 B at 1.63 Å and 3 Al at 1.90 Å (of which 2 Al are now 3.28 Å away), and lies 1.8 Å off the site, and one N atom has moved 1.6 Å away from the defect's site.", "The defect's own relaxation in HSE06 gained 0.01 eV at +2, 0.02 eV at 0, 0.03 eV at −1, 0.01 eV at −2, 0.01 eV at −3 and 0.01 eV at −4.", "The following capture's numbers are only for information, and aren't settled, since one of its two states isn't counted as stable. At a charge of −2 the defect can capture a hole from the valence-band top, which frees 3.73 eV. The atoms then rearrange, by 14.2 amu^½ Å in mass-weighted distance, and give 0.83 eV to phonons, so the emission peaks at 2.90 eV. Of that relaxation, 0.27 eV is the correction for the cell's size, mostly for the ions' polarisation beyond it. The motion and its forces are only those within the cell. An atom moves by 1.5 Å or more, even to the nearest copy of the final structure. By the forces that set off that motion, the phonons' mean energy is 80 meV, and so the Huang–Rhys factor is 10. That makes the band 0.61 eV wide at half its height in the cold, and 0.64 eV at 300 K. The two states' parabolas cross 2.5 eV up, which is the classical barrier to capture without light. Any error in HSE06's gap passes into these energies. This capture is at the level (−1/−2), 3.73 eV above the valence-band top and 1.32 eV below the conduction-band bottom. That isn't among the levels above, since the state at a charge of −1 misses being stable by 0.47 eV where it comes nearest. In that state, with one unpaired electron and 70% of the atoms' spin on three Al and three N, it has 3 Al at 2.24 Å and 1 B at 2.36 Å, where N had 1 B at 1.63 Å and 3 Al at 1.90 Å.", "These further numbers aren't settled. A state at a charge of +1 isn't counted, since a carrier is held only weakly or loosely, and a distortion that wasn't calculated might trap it. If it is counted, then by HSE06's own states, at +2, +1, 0, −1, −2, −3 and −4, the metastable (+2/+1) lies 0.79 eV below the conduction-band bottom, and the uncounted state at a charge of +1 misses being stable by 0.12 eV.", "HSE06 often makes so wide a gap too narrow, by a few tenths of an eV or, in the widest, by over 2 eV, so levels may lie further from one edge or both than is given, and one just inside the true gap may be missed."], "on DD-RSH-CAM": ["Our DFT code then relaxed the perfect cell and seven of the defect's structures in DD-RSH-CAM, on the same lattice. The perfect cell's atoms hardly moved. The valence-band top and the gap of 5.89 eV are DD-RSH-CAM's by our DFT code for the crystal's own cell, whose atoms were relaxed likewise, but on a k-mesh and with its symmetry kept. That hardly changed the gap. DD-RSH-CAM's share of exact exchange falls from 100% at short range to 23% at long range, which is the inverse of the crystal's electronic permittivity, and is half way between at 0.3 Å.", "At each structure's end our DFT code searched for a lower electronic state, with the net spin free. The atoms were held in that search, so it can miss a state that is lower only once they have moved. For the states that count it found none more than 0.03 eV lower.", "With r²SCAN, VASP also relaxed the states that are stable or nearly so in a larger supercell, of 240 atoms whose images lie 14.4 Å apart, and corrected them likewise. That changed their energies by −0.10 eV at +2, +0.15 eV at 0, +0.21 eV at −1, −0.23 eV at −2 and +0.08 eV at −3. DD-RSH-CAM wasn't run in that cell, and its energies at those charges are given the same changes. A still larger cell might move a level by up to as much again, either way. Any other charge takes the change of the nearest one that was repeated.", "As the Fermi level rises through the gap, the defect's charge seems to go from +2 to 0, then −2. (+2/0) isn't settled: at a charge of +1, the search for a trapped electron found, as its lowest, one that has at most a quarter of its orbital on any one atom, and whose depth this method can't give. Such a carrier can still be a small polaron that one atom shares with its neighbours. By r²SCAN or r²SCAN+rVV10, with the self-interaction taken out, most that we examined had over two thirds of their orbital on seven atoms. Whatever that state's energy, the charges +2 and 0 cross 4.75 eV above the valence-band top and 1.15 eV below the conduction-band bottom. The charge of 0 may not be stable at all, since the state at a charge of +1 may lie lower. (0/−2) isn't settled, and came out 4.84 eV above the valence-band top and 1.05 eV below the conduction-band bottom. It takes more than one electron at once (negative U), and there the charge −1 lies 0.42 eV higher.", "Counting from the valence-band top, the study from r²SCAN's energies, in HSE06's gap of 5.1 eV, has (+2/0) unsettled at 4.26 eV; (0/−2) at 4.33 eV. That puts (0/−2) 0.75 eV below HSE06's conduction-band bottom. Not all of that study's levels are settled.", "At a charge of +2, it has 3 Al at 2.24 Å and 1 B at 2.40 Å, where N had 1 B at 1.63 Å and 3 Al at 1.90 Å. At a charge of 0, it has 3 Al at 2.22 to 2.25 Å and 1 B at 2.30 Å, where N had 1 B at 1.63 Å and 3 Al at 1.90 Å. At a charge of −2, it has 1 B at 1.78 Å and 3 Al at 2.43 to 2.54 Å, where N had 1 B at 1.63 Å and 3 Al at 1.90 Å (of which 2 Al are now 3.08 to 3.15 Å away), and lies 1.7 Å off the site, and one N atom has moved 1.6 Å away from the defect's site.", "At a charge of −4 it can rearrange, but the best such structure that was found misses being stable by 0.23 eV where it comes nearest: it has 1 B at 1.80 Å and 3 Al at 2.48 to 2.56 Å, where N had 1 B at 1.63 Å and 3 Al at 1.90 Å (of which 2 Al are now 3.29 Å away), and lies 1.8 Å off the site, and one N atom has moved 1.6 Å away from the defect's site.", "The defect's own relaxation in DD-RSH-CAM gained 0.01 eV at +2, 0.03 eV at 0, 0.04 eV at −1, 0.02 eV at −2, 0.02 eV at −3 and 0.02 eV at −4.", "The following capture's numbers are only for information, and aren't settled, since one of its two states isn't counted as stable. At a charge of −2 the defect can capture a hole from the valence-band top, which frees 4.42 eV. Of that relaxation, 0.27 eV is the correction for the cell's size, mostly for the ions' polarisation beyond it. The motion and its forces are only those within the cell. An atom moves by 1.5 Å or more, even to the nearest copy of the final structure. By the forces that set off that motion, the phonons' mean energy is 79 meV, and so the Huang–Rhys factor is 12. That makes the band 0.64 eV wide at half its height in the cold, and 0.67 eV at 300 K. The two states' parabolas cross 3.3 eV up, which is the classical barrier to capture without light. Any error in DD-RSH-CAM's gap passes into these energies. This capture is at the level (−1/−2), 4.42 eV above the valence-band top and 1.47 eV below the conduction-band bottom. That isn't among the levels above, since the state at a charge of −1 misses being stable by 0.42 eV where it comes nearest. In that state, with one unpaired electron and 69% of the atoms' spin on three Al and three N, it has 3 Al at 2.24 Å and 1 B at 2.37 Å, where N had 1 B at 1.63 Å and 3 Al at 1.90 Å.", "These further numbers aren't settled. A state at a charge of +1 isn't counted, since a carrier is held only weakly or loosely, and a distortion that wasn't calculated might trap it. If it is counted, then by DD-RSH-CAM's own states, at +2, +1, 0, −1, −2, −3 and −4, the metastable (+2/+1) lies 1.04 eV below the conduction-band bottom, and the uncounted state at a charge of +1 misses being stable by 0.11 eV."]}, "run_times": ["HSE06 single point, with a search for lower states, in our DFT code, 2 runs (96 atoms): 156 to 340 s each on 8 vCPUs (AMD EPYC, Intel Xeon).", "HSE06 relaxation, with a search for lower states, in our DFT code, 8 runs (96 atoms): 151 to 2,498 s each on 8 vCPUs (AMD EPYC, Intel Xeon).", "HSE06 band edges of the host in our DFT code (16 atoms): 18 s on 16 vCPUs (AMD EPYC).", "HSE06 relaxation of the host's own cell in our DFT code (16 atoms): 50 s on 8 vCPUs (AMD EPYC).", "HSE06 band edges of the host in our DFT code (16 atoms): 128 s on 8 vCPUs (Intel Xeon).", "DD-RSH-CAM single point, with a search for lower states, in our DFT code, 2 runs (96 atoms): 243 to 1,067 s each on 8 vCPUs (AMD EPYC, Intel Xeon).", "DD-RSH-CAM relaxation, with a search for lower states, in our DFT code, 8 runs (96 atoms): 151 to 2,358 s each on 8 vCPUs (AMD EPYC, Intel Xeon).", "DD-RSH-CAM band edges of the host in our DFT code (16 atoms): 27 s on 16 vCPUs (AMD EPYC).", "DD-RSH-CAM relaxation of the host's own cell in our DFT code (16 atoms): 93 s on 8 vCPUs (AMD EPYC).", "DD-RSH-CAM band edges of the host in our DFT code (16 atoms): 83 s on 8 vCPUs (AMD EPYC).", "HSE06 single point of a reference in our DFT code, 2 runs (2 atoms): 6 to 8 s each on 8 vCPUs (AMD EPYC).", "r²SCAN single point, with a search for lower states, in our DFT code, 4 runs (96 atoms): 30 to 121 s each on 8 vCPUs (AMD EPYC, Intel Xeon).", "r²SCAN single point of a reference in our DFT code, 2 runs (2 atoms): 3 to 5 s each on 8 vCPUs (AMD EPYC).", "G₀W₀ of the host in our DFT code (16 atoms): 20 s on 16 vCPUs (AMD EPYC).", "G₀W₀ of a doped supercell in our DFT code, 2 runs (96 atoms): 69 to 91 s each on 16 vCPUs (AMD EPYC)."]}